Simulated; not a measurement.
{"formula": "Au2TaAl", "space_group": "P4mm", "property": "Mössbauer parameters", "of": {"nucleus": "197Au"}, "method": {"name": "r²SCAN", "program": "dft", "known_error": "Those of linear gold(I) were 11 to 38% too small, and those of square-planar gold(III) up to 1.9 mm/s off, most of all where the measured one is near zero."}, "notes": ["Spin–orbit coupling is left out, which can move the gradients at and beside Au and Ta. In our tests it moved some heavy elements' by next to nothing, and Bi's in Bi₂Se₃ by over half.", "The line was fitted to shifts from −1.47 to +2.45 mm/s, so one outside that range may be further off."], "caution": "Some of these results are doubtful; see the notes after them.", "structure": {"cell": {"a": 2.944, "c": 7.72}, "sites": [["Au", "1a", 0, 0, 0], ["Au", "1b", 0.5, 0.5, 0.2835], ["Ta", "1a", 0, 0, 0.537], ["Al", "1b", 0.5, 0.5, 0.7822]], "relaxed_in": "r²SCAN", "starting_structure": "a calculated one from the Alexandria database"}, "values": {"sites": {"Au1": {"isomer_shift_mm_per_s": null, "quadrupole_splitting_mm_per_s": 0.09, "Vzz_1e21_V_per_m2": 0.89, "asymmetry": 0, "Vzz_axis": "along c"}, "Au2": {"isomer_shift_mm_per_s": null, "quadrupole_splitting_mm_per_s": -0.51, "Vzz_1e21_V_per_m2": -4.77, "asymmetry": 0, "Vzz_axis": "along c"}}}, "ground_state": {"method": "r²SCAN", "program": "dft", "energy_above_hull_meV_per_atom": 35, "magnetic_order": "none"}, "notes_on_the_results": {"notes": ["The parameters are for atoms at rest. Velocities are for the γ ray of 77.3 keV. The splitting has the sign of eQVzz, for the ground level's tabulated quadrupole moment Q of +547 mb (Stone, IAEA, INDC(NDS)-0833, 2021). A site's number counts its element's sites in the structure's order.", "At Au1 the isomer shift comes out as +1.97 mm/s.", "At Au1, a coarser mesh of k-points changes the quadrupole splitting by 0.01 mm/s.", "At Au2 the isomer shift comes out as +2.48 mm/s.", "By Löwdin's projections in the DFT code, Au1's d orbitals hold 9.66 electrons, and dxy + dx²−y² − (dxz + dyz)/2 − dz² is 0.00, with z along the axis of Vzz; Au2's d orbitals hold 9.61 electrons, and dxy + dx²−y² − (dxz + dyz)/2 − dz² is +0.03, with z along the axis of Vzz. These counts move charge from anions to cations, so they compare only between sites with like neighbours, and to about 0.03 electron. A positive imbalance makes Vzz more positive, but uneven p orbitals, which aren't counted, often outweigh it.", "The isomer shift is against a source in Pt, from the density at the nucleus by a straight line that is fitted to the measured shifts of 12 sites. It misses those by nearly a fifth of their range, so the shift isn't given as a value."]}, "run_times": {"this_property": ["r²SCAN single point with electric field gradients (4 atoms, 14,580 k-points): 2.3 min on 4 vCPUs (Intel Xeon).", "r²SCAN single point with electric field gradients on a coarser k-mesh as a check (4 atoms, 6,174 k-points): 90 s on 4 vCPUs (Intel Xeon).", "r²SCAN single point (4 atoms, 2,904 k-points): 19 s on 4 vCPUs (AMD EPYC).", "Together these used 17 vCPU-minutes."]}}